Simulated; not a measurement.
{"formula": "Y4IrAu3", "space_group": "P4/mmm", "property": "Mössbauer parameters", "of": {"nucleus": "197Au"}, "method": {"name": "r²SCAN", "program": "dft", "known_error": "Those of linear gold(I) were 11 to 38% too small, and those of square-planar gold(III) up to 1.9 mm/s off, most of all where the measured one is near zero."}, "notes": ["Spin–orbit coupling is left out, which can move the gradients at and beside Ir and Au. In our tests it moved some heavy elements' by next to nothing, and Bi's in Bi₂Se₃ by over half.", "The line was fitted to shifts from −1.47 to +2.45 mm/s, so one outside that range may be further off."], "caution": "Some of these results are doubtful; see the notes after them.", "structure": {"cell": {"a": 3.524, "c": 14.332}, "sites": [["Y", "2g", 0, 0, 0.1153], ["Y", "2g", 0, 0, 0.3721], ["Ir", "1c", 0.5, 0.5, 0], ["Au", "1d", 0.5, 0.5, 0.5], ["Au", "2h", 0.5, 0.5, 0.2467]], "relaxed_in": "r²SCAN", "starting_structure": "a calculated one from the Alexandria database"}, "values": {"sites": {"Au1": {"isomer_shift_mm_per_s": null, "quadrupole_splitting_mm_per_s": null}, "Au2": {"isomer_shift_mm_per_s": null, "quadrupole_splitting_mm_per_s": -0.03}}}, "ground_state": {"method": "r²SCAN", "program": "dft", "energy_above_hull_meV_per_atom": 34, "magnetic_order": "none"}, "notes_on_the_results": {"notes": ["The parameters are for atoms at rest. Velocities are for the γ ray of 77.3 keV. The splitting has the sign of eQVzz, for the ground level's tabulated quadrupole moment Q of +547 mb (Stone, IAEA, INDC(NDS)-0833, 2021). A site's number counts its element's sites in the structure's order.", "At Au1 the isomer shift comes out as +6.06 mm/s.", "At Au1 the calculation gives a quadrupole splitting of −0.01 mm/s, from Vzz = −0.103 along c and η = 0 (a coarser mesh of k-points changes it by 0.02 mm/s), with Vzz in 10²¹ V/m². The mesh changes the quadrupole splitting by more than its size, so it isn't given as a value.", "At Au2 the isomer shift comes out as +6.04 mm/s.", "At Au2, a coarser mesh of k-points changes the quadrupole splitting by 0.03 mm/s.", "So its gradient, in 10²¹ V/m², isn't given as a value: Vzz = −0.32 along c and η = 0.", "By Löwdin's projections in the DFT code, Au1's d orbitals hold 9.60 electrons, and dxy + dx²−y² − (dxz + dyz)/2 − dz² is 0.00, with z along the axis of Vzz; Au2's d orbitals hold 9.60 electrons, and dxy + dx²−y² − (dxz + dyz)/2 − dz² is 0.00, with z along the axis of Vzz. These counts move charge from anions to cations, so they compare only between sites with like neighbours, and to about 0.03 electron. A positive imbalance makes Vzz more positive, but uneven p orbitals, which aren't counted, often outweigh it.", "The isomer shift is against a source in Pt, from the density at the nucleus by a straight line that is fitted to the measured shifts of 12 sites. It misses those by nearly a fifth of their range, so the shift isn't given as a value."]}, "run_times": {"this_property": ["r²SCAN single point with electric field gradients (8 atoms, 2,312 k-points): 2.5 min on 4 vCPUs (Intel Xeon).", "r²SCAN single point with electric field gradients on a coarser k-mesh as a check (8 atoms, 972 k-points): 54 s on 4 vCPUs (Intel Xeon).", "r²SCAN single point (8 atoms, 484 k-points): 20 s on 4 vCPUs (AMD EPYC).", "Together these used 15 vCPU-minutes."]}}